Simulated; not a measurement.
{"formula": "GaN", "crystal": "GaN", "space_group": "P6_3mc", "property": "how much a point defect lowers the lattice thermal conductivity", "of": {"defect": "As on N's site", "site": "2b (0.3333, 0.6667, 0.3768)", "charge": 1, "unpaired_electrons": 1, "guest's_distance_from_that_site_in_r²SCAN_Å": 0.06, "masses_amu": {"As": 74.9, "N": 14.0}, "1e20_per_cm3_as_percent_of_the_atoms": 0.11}, "series": ["Defects on N's site in GaN, at a charge of +1, as scatterers of heat", "As on N's site in GaN, at each charge, as a scatterer of heat", "As on N's site in different crystals, at a charge of +1, as a scatterer of heat"], "method": {"programs": "VASP 6.6.1 for the forces, phono3py 4.13 for three-phonon scattering and the Boltzmann equation, FourPhonon 1.3 for four-phonon scattering, and our own scripts for the sum over the three lowest branches, isotope scattering (by Tamura's formula), relaxations, force constants and T-matrix", "steps": ["The defect's spin and starting structure were taken from a separate search of ours in VASP, among several structures. By that search's energies in r²SCAN, set against HSE06's band edges, this is its stable charge for Fermi levels from 0.09 to 0.81 eV above the valence-band top, in a gap of 3.21 eV.", "It was relaxed in r²SCAN in supercells of 72 and 192 sites, and from r²SCAN's structure in HSE06 and in PBEsol in 72, each at that method's own lattice constants, in a uniform background charge, with its spin held. Since one k-point can distort a defect in the small supercell, r²SCAN relaxed it there with 3 symmetric ones, and the force that one alone then leaves was taken out of the other two methods' relaxations. Its distances and stretching constants are given for the large supercell in r²SCAN, and for the small one in the other two. ", "In each of those, force constants were calculated for the guest and its first neighbours, and for any far-moved or spin-bearing atoms and their neighbours, by moves of ±0.02 Å, with symmetry used for equivalent atoms. In r²SCAN's small supercell that was done for the nearest 18 atoms, out to about the second neighbours, and every method takes the outer ones' part from there. HSE06 and PBEsol take the change from the small supercell to the large one from r²SCAN. Further out, to about 9 Å, the change in the force constants comes from the defect's strain and the pure crystal's third-order constants.", "Each phonon's rate of scattering is the T-matrix's, which holds to all orders for one defect in an endless crystal (after Mingo and others, 2010). It's averaged over the defect's orientations, multiplied by the concentration, and added to the phonon's other rates. A rate that is given for a frequency is a weighted mean over the phonons within about 12% of it, each scaled to it as the fourth power (or within about 20% and as the square, for the pure crystal's). So near a sharp resonance it can be far from the rate at that very frequency. Mass and bonds interfere, so their separate parts don't add up to the whole. A resonance here is a frequency at which one scattering channel's phase shift rises through an odd multiple of π/2, where that channel scatters as strongly as it can. It may be sharp or very broad, and is counted only if the shift goes on by at least 0.1π before it falls back. The shifts are found with the crystal's spectrum smoothed over about 0.2% of its highest frequency, so a resonance that needs a sharper feature of that spectrum, such as a flat band's edge, isn't counted. In 200 tests on coarser grids of frequencies and wavevectors, 96% gave the same result within 3%. In the others the lowest resonance moved by up to 60%, or was found on only one grid.", "The pure crystal was relaxed in each method, at 0 K and with no thermal expansion. HSE06's was relaxed in r²SCAN with the hybrid's change in the forces and stress added, as found in a supercell of 72 atoms.", "Its harmonic force constants come from moving each atom by ±0.02 Å, in r²SCAN in a supercell of 192 atoms. HSE06's and PBEsol's are those, plus the method's own difference from r²SCAN in 72 atoms. Each supercell has one k-point, away from Γ, and a cutoff of 420 eV. The dipoles' long-range part has VASP's Born charges in PBEsol, and the electronic permittivity in r²SCAN from our DFT code. It's multiplied by 1.05 in HSE06 and 0.91 in PBEsol, as fitted to their distant force constants.", "Its third- and fourth-order constants were fitted to the forces in small, randomly shaken supercells, in r²SCAN and in PBEsol. HSE06 has no fit of its own. It takes r²SCAN's, with the third order multiplied by 0.99, the ratio of the two methods' cubic forces in one shaken supercell.", "The conductivity is the lattice's alone, with three-phonon, four-phonon and natural isotope scattering, and is a mean over directions unless one is named. Relaxation times were summed over a mesh of 10,935 wavevectors, except in the three lowest branches, which our own script summed over 6,000 distinct ones that crowd towards Γ. There the three- and four-phonon rates are interpolated, with the three-phonon ones near Γ calculated on meshes two and four times as fine. For longer waves than were calculated, both are taken to fall as the square of the frequency. What the full solution of the Boltzmann equation adds to the relaxation times' result was taken from a mesh of 2,025 wavevectors, and the tunnelling between branches was added."], "known_error": "This method missed our pass mark against measurements at 300 K. For 11 impurities that give few free carriers, r²SCAN's added thermal resistivity is typically off by a factor of 1.6, either way, where the mark was 1.5. The worst three are off by 2.5 to 3, and the conductivity itself typically by 22%. Of 21 pairs of their samples that differ clearly, 15 are in the right order. A twelfth impurity gave no result. It's much worse for dopants that give free carriers. For five in Si, 3C-SiC and GaN, the measured added resistivity is typically four times r²SCAN's, and can be far more, probably because the carriers' own scattering is left out. So these values aren't those of a crystal with that many free carriers. The change in the force constants is cut off beyond the nearest atoms, in every method alike. Against r²SCAN's own forces for a frozen sound wave, on ten dopants, that put the bonds' part of the scattering off by about 10% in the middle of the acoustic band, and by a typical factor of 1.5 (2.7 at worst) at the lowest frequencies tested, either way. Against published calculations of 12 defects, r²SCAN's added resistivity is within 40% for nine. For three shallow dopants it's about two to four times smaller than theirs, which we haven't explained."}, "results": {"r²SCAN": {"mean_conductivity_at_300_K_without_free_carriers_W_per_m_K": {"pure": 236, "1e17 per cm³": 236, "1e18 per cm³": 229, "1e19 per cm³": 185, "1e20 per cm³": 86.5, "1e21 per cm³": 26.8}, "defects_per_cm3_that_lower_it_by": {"a tenth": 3.5e+18, "half": 4.8e+19}, "with_1e20_defects_per_cm3": {"fall_at_300_K_percent": 63, "added_thermal_resistivity_at_300_K_m_K_per_kW": 7.3, "conductivity_at_300_K_with_part_of_the_scattering_W_per_m_K": {"the change of mass alone": 166, "the change of the bonds alone": 98.3}, "other_conductivities_W_per_m_K": {"across c, at 300 K": {"pure": 234, "with_defects": 82.6}, "along c, at 300 K": {"pure": 241, "with_defects": 94.2}, "at 200 K": {"pure": 388, "with_defects": 115}, "at 400 K": {"pure": 169, "with_defects": 71.3}, "at 600 K": {"pure": 106, "with_defects": 54.1}, "with boundaries that limit free paths to 20 nm, at 300 K": {"pure": 21.3, "with_defects": 14.7}, "with boundaries that limit free paths to 100 nm, at 300 K": {"pure": 61.5, "with_defects": 29.2}, "with boundaries that limit free paths to 1000 nm, at 300 K": {"pure": 147, "with_defects": 50.3}}, "below_which_half_of_the_heat_is_carried_by_relaxation_times_at_300_K": {"frequency_THz": {"pure": 3.5}, "free_path_nm": {"pure": 350}}, "mean_scattering_rates_of_phonons_at_300_K_per_ns": {"1 THz": {"by_the_defects": 0.35, "by_their_mass_alone": 0.035, "by_their_bonds_alone": 0.29, "in_the_pure_crystal": 1.3}, "1.5 THz": {"by_the_defects": 2.1, "by_their_mass_alone": 0.19, "by_their_bonds_alone": 1.6, "in_the_pure_crystal": 2.2}, "2 THz": {"by_the_defects": 8.6, "by_their_mass_alone": 0.66, "by_their_bonds_alone": 5.9, "in_the_pure_crystal": 3.9}, "3 THz": {"by_the_defects": 140, "by_their_mass_alone": 4.7, "by_their_bonds_alone": 44, "in_the_pure_crystal": 12}, "4 THz": {"by_the_defects": 120, "by_their_mass_alone": 25, "by_their_bonds_alone": 130, "in_the_pure_crystal": 30}, "6 THz": {"by_the_defects": 77, "by_their_mass_alone": 12, "by_their_bonds_alone": 71, "in_the_pure_crystal": 27}}}, "lowest_resonance": {"frequency_THz": 3.2}, "the_guest's_neighbours": [{"to": "1 Ga", "distance_Å": 2.27, "stretching_constant_eV_per_Å2": 10.9}, {"to": "1 Ga", "distance_Å": 2.28, "stretching_constant_eV_per_Å2": 11.6}, {"to": "1 Ga", "distance_Å": 2.28, "stretching_constant_eV_per_Å2": 9.8}, {"to": "1 Ga", "distance_Å": 2.32, "stretching_constant_eV_per_Å2": 7.5}], "N's_neighbours_in_the_pure_crystal": [{"to": "4 Ga", "distance_Å": 1.95, "stretching_constant_eV_per_Å2": 8.2}], "principal_stiffnesses_against_moving_that_atom_alone_eV_per_Å2": {"As": [14.8, 18.3, 20.6], "N in the pure crystal": [19.4, 19.4, 19.5]}}, "HSE06": {"mean_conductivity_at_300_K_without_free_carriers_W_per_m_K": {"pure": 234, "1e17 per cm³": 233, "1e18 per cm³": 224, "1e19 per cm³": 172, "1e20 per cm³": 75.6, "1e21 per cm³": 22.6}, "defects_per_cm3_that_lower_it_by": {"a tenth": 2.5e+18, "half": 3.7e+19}, "with_1e20_defects_per_cm3": {"fall_at_300_K_percent": 68, "added_thermal_resistivity_at_300_K_m_K_per_kW": 9.0, "conductivity_at_300_K_with_part_of_the_scattering_W_per_m_K": {"the change of mass alone": 168, "the change of the bonds alone": 83.3}, "other_conductivities_W_per_m_K": {"across c, at 300 K": {"pure": 235, "with_defects": 71.5}, "along c, at 300 K": {"pure": 234, "with_defects": 83.8}, "at 200 K": {"pure": 390, "with_defects": 98.7}, "at 400 K": {"pure": 167, "with_defects": 63.1}, "at 600 K": {"pure": 104, "with_defects": 48.5}, "with boundaries that limit free paths to 20 nm, at 300 K": {"pure": 21.5, "with_defects": 14.4}, "with boundaries that limit free paths to 100 nm, at 300 K": {"pure": 60.9, "with_defects": 27.4}, "with boundaries that limit free paths to 1000 nm, at 300 K": {"pure": 144, "with_defects": 44.2}}, "below_which_half_of_the_heat_is_carried_by_relaxation_times_at_300_K": {"frequency_THz": {"pure": 3.4}, "free_path_nm": {"pure": 370}}, "mean_scattering_rates_of_phonons_at_300_K_per_ns": {"1 THz": {"by_the_defects": 0.67, "by_their_mass_alone": 0.034, "by_their_bonds_alone": 0.61, "in_the_pure_crystal": 1.2}, "1.5 THz": {"by_the_defects": 4.3, "by_their_mass_alone": 0.18, "by_their_bonds_alone": 3.7, "in_the_pure_crystal": 2.1}, "2 THz": {"by_the_defects": 20, "by_their_mass_alone": 0.62, "by_their_bonds_alone": 15, "in_the_pure_crystal": 3.9}, "3 THz": {"by_the_defects": 190, "by_their_mass_alone": 4.3, "by_their_bonds_alone": 95, "in_the_pure_crystal": 12}, "4 THz": {"by_the_defects": 130, "by_their_mass_alone": 22, "by_their_bonds_alone": 150, "in_the_pure_crystal": 30}, "6 THz": {"by_the_defects": 86, "by_their_mass_alone": 12, "by_their_bonds_alone": 80, "in_the_pure_crystal": 29}}}, "lowest_resonance": {"frequency_THz": 3.0}, "the_guest's_neighbours": [{"to": "1 Ga", "distance_Å": 2.28, "stretching_constant_eV_per_Å2": 11.7}, {"to": "1 Ga", "distance_Å": 2.28, "stretching_constant_eV_per_Å2": 10.6}, {"to": "2 Ga", "distance_Å": 2.29, "stretching_constant_eV_per_Å2": 8.6}], "N's_neighbours_in_the_pure_crystal": [{"to": "3 Ga", "distance_Å": 1.94, "stretching_constant_eV_per_Å2": 8.1}, {"to": "1 Ga", "distance_Å": 1.95, "stretching_constant_eV_per_Å2": 7.6}], "principal_stiffnesses_against_moving_that_atom_alone_eV_per_Å2": {"As": [12.9, 17.6, 20.6], "N in the pure crystal": [19.4, 19.7, 19.7]}}, "PBEsol": {"no_result": "By the symmetry of its structure in PBEsol, some of the guest's principal stiffnesses should be equal, but they came out 12% apart. So the force constants that PBEsol takes from r²SCAN don't fit that structure, and no values are given."}}, "agreement": "At 300 K, 1e20 of these defects per cm³ lower the mean conductivity by 63% in r²SCAN and 68% in HSE06. So the methods roughly agree on the added resistivity, whose largest value is 1.22 times the smallest. Beside that of the N that it replaces, the guest's mean stiffness is 8% lower in r²SCAN and 13% lower in HSE06. In r²SCAN and HSE06 the change of the bonds alone scatters more than that of mass. The lowest resonance is at 3.2 THz in r²SCAN and 3.0 THz in HSE06.", "structure": {"host": {"cell_in_Å": {"r²SCAN": {"a": 3.189, "c": 5.193}, "HSE06": {"a": 3.184, "c": 5.18}, "PBEsol": {"a": 3.181, "c": 5.182}}, "sites_in_r²SCAN": [["Ga", "2b", 0.3333, 0.6667, 0.0], ["N", "2b", 0.3333, 0.6667, 0.3768]], "starting_structure": "a calculated one from the Materials Project"}, "the_guest's_place_in_r²SCAN_as_fractions_of_the_cell": [0.336, 0.669, 0.365], "nearby_atoms_in_r²SCAN_in_Å_from_the_guest_with_x_along_a_and_y_in_the_plane_of_a_and_b": [["As", 0.0, 0.0, 0.0], ["Ga", -0.04, 2.12, 0.82], ["Ga", 0.0, 0.0, -2.28], ["Ga", 1.82, -1.11, 0.82], ["Ga", -1.87, -1.09, 0.84], ["N", 3.22, -0.01, 0.05], ["N", 1.6, 2.81, 0.05], ["N", -3.24, 0.0, 0.05], ["N", 1.64, -0.96, -2.64], ["N", -0.01, 1.9, -2.64], ["N", -1.64, -0.95, -2.63], ["N", -1.63, -2.82, 0.05], ["Ga", 0.0, 0.0, 3.28], ["N", -1.65, 2.84, 0.05], ["N", 1.63, -2.85, 0.05], ["N", 1.63, -0.96, 2.73], ["N", -0.01, 1.89, 2.73], ["N", -1.64, -0.95, 2.73]]}, "notes": {"on all the methods": ["These values are for this defect alone, spread at random, with no clusters or precipitates. The higher concentrations may be far more than the crystal can dissolve.", "A charged defect comes with free carriers or with other defects that balance its charge, and their own scattering is left out, as is any heat that carriers conduct. For a shallow dopant, the free carriers can scatter more than the dopant does.", "The charge's pull on the ions is included only within the supercell. In 16 tests in r²SCAN, carrying it on to 11 Å by Coulomb's law typically raised the added resistivity by about 10% (from −4 to +21%), so it's probably a little low here, unless other charges screen that pull. The rates at the lowest frequencies typically rose by half, and at most nearly threefold, while some others fell. In 56 more tests it moved the lowest resonance by over 10% in about a tenth, and at most by a factor of two.", "Scattering by the defect's spin, or by its hopping between equivalent distortions, is left out.", "Spin–orbit coupling is left out.", "In r²SCAN, the added resistivity at 1e20 per cm³ changes by 1.8% without the finest mesh of wavevectors, by relaxation times, and by 6.6% if the second neighbours' own force constants come from the strain alone.", "The pure crystal's own force constants and scattering rates were calculated once beforehand, in 599 core-hours, which the runs below leave out.", "VASP prints its BRMIX warning once in a charged cell's first, rough run, since that starts from neutral atoms' density. That one is harmless."], "on r²SCAN": ["Its highest filled level lies only 0.31 eV below the lowest empty one of that spin. The force constants are sensitive to that gap, and phonons may also scatter by exciting the electrons, which is left out."]}, "run_times": ["r²SCAN relaxation in VASP, 4 runs (72 to 192 atoms): 689 to 4,470 s each on 32 vCPUs (AMD EPYC, Intel Xeon).", "r²SCAN relaxation in VASP (72 atoms): 404 s on 16 vCPUs (AMD EPYC).", "r²SCAN force constants in VASP, 18 runs (72 atoms): 952 to 1,755 s each on 16 vCPUs (AMD EPYC, Intel Xeon).", "the change in the force constants, and the supercell's stability, 4 runs: 1 to 2 s each on 4 vCPUs (AMD EPYC, Intel Xeon).", "r²SCAN force constants in VASP, 8 runs (192 atoms): 4,504 to 9,352 s each on 32 vCPUs (AMD EPYC, Intel Xeon).", "the T-matrix, and the Boltzmann equation in phono3py, 3 runs: 213 to 288 s each on 16 vCPUs (AMD EPYC, Intel Xeon).", "the scattering's phase shifts, for any resonances, 3 runs: 74 to 91 s each on 16 vCPUs (AMD EPYC).", "HSE06 relaxation in VASP, 2 runs (72 atoms): 1,551 to 2,399 s each on 32 vCPUs (AMD EPYC).", "HSE06 single point, with the orbitals' phases, in VASP (72 atoms): 831 s on 32 vCPUs (AMD EPYC).", "HSE06 force constants in VASP, 8 runs (72 atoms): 2,405 to 4,865 s each on 32 vCPUs (AMD EPYC, Intel Xeon).", "PBEsol relaxation in VASP (72 atoms): 448 s on 16 vCPUs (AMD EPYC).", "PBEsol force constants in VASP, 2 runs (72 atoms): 936 to 2,278 s each on 16 vCPUs (AMD EPYC)."]}